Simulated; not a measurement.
{"formula": "Re2P", "space_group": "Pnma", "property": "the elastic constants, and the bulk, shear and Young's moduli, in HSE06+D3", "method": {"name": "small strains in HSE06, starting from the crystal as relaxed in HSE06+D3", "program": "dft", "run_in": "HSE06+D3", "as_run": ["The DFT code strained the relaxed crystal in HSE06+D3. Its stresses are corrected for a coarse k-mesh by runs of r²SCAN+rVV10. r²SCAN+rVV10 has next to no gap there, so a second coarse mesh checks that correction."], "in_general": "The crystal is relaxed in HSE06, with D3 dispersion if its ground state is in HSE06+D3 or has layers, chains or molecules, and strained slightly along each independent direction, in its magnetic order. Each cell's atoms are relaxed on a coarse k-mesh, and r²SCAN's change of stress on a fine one corrects for that, except in magnetic, correlated or nearly gapless insulators. The moduli are Hill's means at 0 K. The DFT code relaxes the crystal and each strained cell's atoms, and gives the stresses. Our own scripts combine them and fit the constants.", "caveats": ["Those differ slightly, which adds to the error of any difference between the runs, and can by itself fail a check."]}, "notes": ["The DFT code strained the relaxed crystal in HSE06+D3. Its stresses are corrected for a coarse k-mesh by runs of r²SCAN+rVV10. r²SCAN+rVV10 has next to no gap there, so a second coarse mesh checks that correction."], "values": {"bulk_modulus_in_HSE06+D3_in_GPa": 368, "shear_modulus_in_HSE06+D3_in_GPa": 234, "Young's_modulus_in_HSE06+D3_in_GPa": 580}, "structure": {"cell": {"a": 5.461, "b": 2.898, "c": 9.883}, "sites": [["Re", "4c", 0.1456, 0.25, 0.2143], ["Re", "4c", 0.1754, 0.25, 0.9355], ["P", "4c", 0.0985, 0.25, 0.601]], "relaxed_in": "HSE06+D3", "starting_structure": "a measured one from the Crystallography Open Database"}, "notes_on_the_results": {"notes": ["Elastic constants in GPa (atoms relaxed under strains of about 2%, x along a and y in the plane of a and b): C₁₁ = 784, C₁₂ = 243, C₁₃ = 240, C₂₂ = 613, C₂₃ = 186, C₃₃ = 616, C₄₄ = 269, C₅₅ = 240, C₆₆ = 220.", "A polycrystal, by Hill's mean: bulk modulus 368 GPa, shear modulus 234 GPa, Young's modulus 580 GPa, Poisson's ratio 0.24.", "With 135 k-points on the coarse mesh in place of 64, the bulk and shear moduli are 368 and 236 GPa, and single strains' stiffnesses move by up to 2%.", "Held at HSE06+D3's lattice and not its own, and with its atoms relaxed, r²SCAN+rVV10 gives a bulk modulus of 386 GPa and a shear modulus of 226 GPa."], "on_the_method": {"caveats": ["With 135 k-points on the coarse mesh in place of 64, the bulk and shear moduli are 368 and 236 GPa, and single strains' stiffnesses move by up to 2%."]}}, "run_times": {"this_calculation": ["r²SCAN+rVV10 relaxation in a fixed cell for the elastic constants, 7 runs (12 atoms, 1,320 k-points): from 79 s (5 steps) to 3.6 min (6 steps) on 16 vCPUs, summing to 15 min.", "HSE06+D3 relaxation in a fixed cell for the elastic constants, 6 runs (12 atoms, 64 k-points): from 1.9 min (4 steps) to 4.8 min (7 steps) on 16 vCPUs (AMD EPYC), summing to 20 min.", "r²SCAN+rVV10 single point for the elastic constants, 12 runs (12 atoms): from 6 s (64 k-points) to 15 s (135 k-points) on 4 vCPUs (AMD EPYC), summing to 2.3 min.", "r²SCAN+rVV10 single point for the elastic constants, 6 runs (12 atoms, 1,320 k-points): 14 to 24 s each on 16 vCPUs (AMD EPYC), summing to 1.8 min.", "HSE06+D3 single point for the elastic constants, 6 runs (12 atoms, 135 k-points): 61 to 89 s each on 16 vCPUs (AMD EPYC), summing to 7.4 min.", "Together these used 12 vCPU-hours."]}}